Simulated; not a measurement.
{"formula": "CuAg6Au5", "space_group": "Immm", "property": "Mössbauer parameters", "of": {"nucleus": "197Au"}, "method": {"name": "r²SCAN", "program": "dft", "known_error": "Those of linear gold(I) were 11 to 38% too small, and those of square-planar gold(III) up to 1.9 mm/s off, most of all where the measured one is near zero."}, "notes": ["Spin–orbit coupling is left out, which can move the gradients at and beside Au. In our tests it moved some heavy elements' by next to nothing, and Bi's in Bi₂Se₃ by over half."], "caution": "Some of these results are doubtful; see the notes after them.", "values": {"sites": {"Au1": {"isomer_shift_mm_per_s": null, "quadrupole_splitting_mm_per_s": 0.55, "Vzz_1e21_V_per_m2": 5.13, "asymmetry": 0.29, "Vzz_axis": "along b"}, "Au2": {"isomer_shift_mm_per_s": null, "quadrupole_splitting_mm_per_s": 0.52, "Vzz_1e21_V_per_m2": 4.72, "asymmetry": 0.44, "Vzz_axis": "along b"}, "Au3": {"isomer_shift_mm_per_s": null, "quadrupole_splitting_mm_per_s": 0.29}}}, "structure": {"cell": {"a": 4.041, "b": 8.254, "c": 12.181}, "sites": [["Cu", "2a", 0, 0, 0], ["Ag", "4h", 0, 0.2531, 0.5], ["Ag", "8l", 0, 0.2471, 0.165], ["Au", "2d", 0.5, 0, 0.5], ["Au", "4i", 0, 0, 0.3315], ["Au", "4j", 0.5, 0, 0.1587]], "relaxed_in": "r²SCAN", "starting_structure": "a calculated one from the Alexandria database"}, "ground_state": {"method": "r²SCAN", "program": "dft", "energy_above_hull_meV_per_atom": 25, "magnetic_order": "none"}, "notes_on_the_results": {"notes": ["The parameters are for atoms at rest. Velocities are for the γ ray of 77.3 keV. The splitting has the sign of eQVzz, for the ground level's tabulated quadrupole moment Q of +547 mb (Stone, IAEA, INDC(NDS)-0833, 2021). A site's number counts its element's sites in the structure's order.", "At Au1 the isomer shift comes out as +0.78 mm/s.", "At Au1, a coarser mesh of k-points changes the quadrupole splitting by 0.07 mm/s.", "At Au2 the isomer shift comes out as +0.77 mm/s.", "At Au2, a coarser mesh of k-points changes the quadrupole splitting by 0.08 mm/s.", "At Au3 the isomer shift comes out as +1.22 mm/s.", "At Au3, a coarser mesh of k-points changes the quadrupole splitting by 0.10 mm/s.", "So its gradient, in 10²¹ V/m², isn't given as a value: Vzz = +2.64 along b and η = 0.41.", "By Löwdin's projections in the DFT code, Au1's d orbitals hold 9.79 electrons, and dxy + dx²−y² − (dxz + dyz)/2 − dz² is −0.01, with z along the axis of Vzz; Au2's d orbitals hold 9.79 electrons, and dxy + dx²−y² − (dxz + dyz)/2 − dz² is −0.01, with z along the axis of Vzz; Au3's d orbitals hold 9.79 electrons, and dxy + dx²−y² − (dxz + dyz)/2 − dz² is 0.00, with z along the axis of Vzz. These counts move charge from anions to cations, so they compare only between sites with like neighbours, and to about 0.03 electron. A positive imbalance makes Vzz more positive, but uneven p orbitals, which aren't counted, often outweigh it.", "The isomer shift is against a source in Pt, from the density at the nucleus by a straight line that is fitted to the measured shifts of 12 sites. It misses those by nearly a fifth of their range, so the shift isn't given as a value."]}, "run_times": {"this_property": ["r²SCAN single point with electric field gradients (12 atoms, 1,080 k-points): 1.9 min on 4 vCPUs (Intel Xeon).", "r²SCAN single point with electric field gradients on a coarser k-mesh as a check (12 atoms, 432 k-points): 76 s on 4 vCPUs (Intel Xeon).", "r²SCAN single point (12 atoms, 432 k-points): 50 s on 4 vCPUs (AMD EPYC).", "Together these used 16 vCPU-minutes."]}}